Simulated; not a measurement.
{"property": "binding of a point defect to a dislocation", "host": "SiC", "host_structure": "zinc-blende", "dislocation": "30° Shockley partial", "burgers_vector": "1/6⟨112⟩, 1.78 Å long", "line": "⟨110⟩", "glide_plane": "{111}", "core": "Si core", "form": "glide set, with its core atoms paired along the line", "defect": "interstitial He", "series": ["Interstitials at the 30° Shockley partial (Si core) in 3C-SiC, by defect", "Interstitial He at the dislocations of 3C-SiC, by dislocation"], "definition": "The defect's energy in the perfect crystal less that at its best place found at the core, each over the same cell without it, so that a positive value means attraction. The defect is defined by the atoms added and removed, and may take any shape. The main value has the Fermi level at the middle of each method's own gap, and on each side the charge that HSE06 makes stable there, among those found. The cores' own bands keep their filling.", "cell": "A periodic cell of 576 atoms, 12.3 Å long along the line, has two straight dislocations of opposite sign, joined by a ribbon of intrinsic stacking fault. Each lies 15 Å from the nearest other, and the cell was strained to cancel its mean stress, except along the line. The two cores are chemically unlike. One dislocation takes the defect.", "method": "Plane-wave PAW DFT in our DFT code, at 0 K, with no vibrations or spin–orbit coupling. Every run has a cutoff of 330 eV (the middle of its fade, and below the program's default for many elements) and Gaussian smearing of 0.01 eV. r²SCAN relaxed the structures, at its own lattice. The values in HSE06 and a dielectric-dependent r²SCAN hybrid (15.3% exact exchange, which is 1/ε∞ in r²SCAN) are single points on those. Each supercell's energy follows our DFT code's search for lower electronic states, magnetic ones included. The reference is a perfect supercell of 576 atoms with the same length along the line. Forces are under 0.02 eV/Å, at the k-point (¼, ¼, ¼). Charged cells have Kumagai and Oba's correction, with r²SCAN's static permittivity (a mean of 9.8), and the two cells are aligned by the potential at the atoms farthest from the cores. A charge counts only where our own test finds its carriers bound to the defect, and not spread through the cell or along a core. A carrier that only a hybrid's own relaxation would trap is missed.", "search": "At the core the learned potential PET-MAD made 96 relaxations, from unlike hollows and other places and from random leaps. At each charge of the main search another learned potential relaxed 76 starts. DFT relaxed 14 structures: the lowest of those, and at other charges its own lowest and some with a bond opened. The perfect crystal was searched likewise, with 4 in DFT.", "known_errors": "This kind of calculation missed its small check against measurements. In Si, r²SCAN binds neutral O 44% and neutral B 90% more strongly than measured, and neutral Au 53% more weakly, though measurements average over sites. A weaker check of sites, mostly against images of nitride alloys, passed with 9 of 10: in eight cases in GaN, AlN and diamond (four from one experiment) r²SCAN puts the solute on the observed side of the core, as its size alone would, and in GaN it picks the dislocation that gathers more Al, but not the one that gathers more Mg. Binding energies in other hosts, and the charge levels, are unchecked. In 15 repeats, a cell with 1.8 times the atoms changed r²SCAN's binding by 0.025 eV (3%) on average, and by up to 0.08 eV (20%) for a charged dopant in GaAs. In 5, a longer line changed it by 0.016 eV (1%) on average. In 29 random cases, two searches from different seeds, one twice as wide and neither with exchanges of atoms, gave main values within 0.05 eV in 25. For a vacancy and an interstitial in SiC they differed by 0.6 and 0.7 eV (19 and 66%). In 6 cases the energy at some charge differed by over 0.1 eV, so the other charges and the levels are less sure. On 67 bindings in 14 semiconductors, r²SCAN in VASP differed by 0.024 eV (2%) on average, and at most by 0.18 eV (43%), for Cu in InP. That leaves out five in which VASP ended in another spin state, and those in which it gave no value. In 58 tests of r²SCAN, PBEsol and RPBE on small cells, these settings gave forces within 0.5% of those at 600 eV with the default cores.", "charge": {"at_the_core": 0, "in_the_perfect_crystal": 0}, "binding_energy_eV": {"r²SCAN": 1.19, "HSE06": 1.15, "dielectric-dependent r²SCAN hybrid": 1.18}, "agreement": "All find attraction. They span 0.04 eV, or 3% of their mean size.", "by_charge": {"+2": {"r²SCAN at the core": "6 Si + 4 C at 2.10–2.62 Å, 0.0 μB, but not stable while the clean core is neutral, so the core itself may hold these carriers", "r²SCAN in the perfect crystal": "leaves holes in a band"}, "+1": {"r²SCAN at the core": "4 C + 5 Si at 2.12–2.62 Å, 1.0 μB, but not stable while the clean core is neutral, so the core itself may hold these carriers", "r²SCAN in the perfect crystal": "not calculated"}, "0": {"r²SCAN at the core": "5 C + 5 Si at 2.11–2.63 Å, 0.0 μB", "r²SCAN in the perfect crystal": "4 Si + 6 C at 1.94–2.20 Å, 0.0 μB", "binding_eV": {"r²SCAN": 1.19, "HSE06": 1.15}}, "−2": {"r²SCAN at the core": "leaves electrons in a band", "r²SCAN in the perfect crystal": "leaves electrons in a band"}}, "charge_levels": {"about": "Transitions between the charges that count, in eV above the perfect crystal's valence edge, so with no shallow, hydrogen-like ones. HSE06 has only the charges that r²SCAN makes stable, or nearly so, in or near its gap, at the core or in the crystal. The core's are given only within the window in which the clean core stays neutral, as judged by the clean array's bands and by opening a bond to trap two carriers.", "r²SCAN": {"crystal's_gap": 1.72, "in_the_perfect_crystal": "none found", "window": [0.49, 1.72], "at_the_core": "none found", "binding_eV_with_the_Fermi_level_at_the_window's_ends": [1.19, 1.19]}, "HSE06": {"crystal's_gap": 2.23, "in_the_perfect_crystal": "none found", "window": [0.77, 2.23], "at_the_core": "none found", "binding_eV_with_the_Fermi_level_at_the_window's_ends": [1.15, 1.15]}}, "by_place": {"about": "r²SCAN's binding at each unlike place that it relaxed, with the charge 0 there and in the perfect crystal.", "columns": ["x from the core's middle (Å)", "y", "the clean site's volume (% over the crystal's)", "nearest atoms", "binding (eV)"], "rows": [[0.2, -0.7, 6.7, "5 C + 5 Si at 2.11–2.63 Å", 1.19], [0.1, 0.6, 5.0, "2 Si + 4 C at 1.99–2.41 Å", 1.01], [0.5, -1.2, 6.6, "5 Si + 5 C at 2.03–2.50 Å", 0.68], [3.4, -1.3, 3.0, "4 Si + 5 C at 1.94–2.35 Å", 0.59]]}, "structures_in_r²SCAN": {"about": "Of the main states. Atoms are given in Å from the guest, with z along the line, and at the core y normal to {111}. The crystal's nearest neighbours are 1.89 Å apart. An interstitial's clean site is the six nearest atoms of the clean cell. A Löwdin charge depends on its basis, and suits only a comparison of the two places.", "clean_core": {"period_ang": 6.16, "in_6.16_ang_of_line": {"rings_of_3_4_5_or_7_atoms": {"5": 3}, "atoms_without_their_four_usual_neighbours": {"Si bonded to 3 C and 1 Si": 2}}, "shortest_and_longest_bonds_ang": {"Si–C": [1.84, 2.0], "Si–Si": [2.37, 2.37]}, "least_and_greatest_bond_angle_deg": [91, 124]}, "at_the_core": {"ang_from_the_core's_middle": 0.7, "side": "away from the extra half-plane (stretched)", "clean_site's_Voronoi_volume_percent_over_the_crystal's": 6.7, "electron's_potential_energy_at_the_clean_site_over_the_far_atoms'_eV": -0.13, "nearest_atoms": "5 C + 5 Si at 2.11–2.63 Å", "host_atoms_that_moved_over_0.3_bonds": 0, "Lowdin_charge_e": 0.07, "moment_added_to_the_cell_muB": 0.0, "atoms": ["He 0.00 0.00 0.00", "C 1.51 0.44 1.41", "C -1.70 0.45 -1.24", "Si -0.10 1.26 -1.86", "Si 1.32 -1.47 1.08", "C -0.53 -2.07 0.73", "Si -1.52 -1.43 -0.92", "C 1.56 0.42 -1.72", "Si -0.10 1.26 2.02", "C -1.74 0.41 1.86", "Si 2.41 1.06 -0.14", "Si -2.59 1.07 0.31", "Si 1.33 -1.46 -2.03", "Si -1.51 -1.44 2.17", "C 2.21 -2.11 -0.48", "C -0.52 -2.03 -2.36", "C -0.07 3.07 -1.43"]}, "in_the_perfect_crystal": {"nearest_atoms": "4 Si + 6 C at 1.94–2.20 Å", "host_atoms_that_moved_over_0.3_bonds": 0, "Lowdin_charge_e": 0.14, "moment_added_to_the_cell_muB": 0.0, "relaxation_volume_from_the_cell's_pressure_ang3": 3.9, "atoms": ["He 0.00 0.00 0.00", "Si 0.92 -0.65 1.59", "Si -1.83 -0.65 0.00", "Si 0.92 -0.65 -1.59", "Si 0.00 1.94 0.00", "C 0.90 1.27 1.55", "C -0.90 -1.27 1.55", "C -0.90 -1.27 -1.55", "C -1.79 1.27 0.00", "C 0.90 1.27 -1.55", "C 1.79 -1.27 0.00"]}}, "run_times": ["r²SCAN relaxation of the host alone in the dipole's cell, with a search for lower electronic states, in our DFT code (576 atoms): 290 s on 16 vCPUs (AMD EPYC).", "a search of a defect's sites and shapes, with the learned potential PET-MAD, 2 runs (576 atoms): 343 to 609 s each on 16 vCPUs (AMD EPYC, Intel Xeon).", "r²SCAN relaxation of the defect in the dipole's cell, with a search for lower electronic states, in our DFT code, 14 runs (577 atoms): 18 to 42 s each on one H100.", "relaxations with a learned potential, and not DFT, 7 runs (577 atoms): 6 to 24 s each on one shared H100.", "r²SCAN relaxation of the host after the guest has left, in the dipole's cell, with a search for lower electronic states, in our DFT code, 3 runs (576 atoms): 18 to 20 s each on one H100.", "HSE06 single point of the defect in the dipole's cell, with a search for lower electronic states, in our DFT code, 3 runs (577 atoms): 29 to 31 s each on one H100.", "HSE06 single point of the host alone in the dipole's cell, with a search for lower electronic states, in our DFT code (576 atoms): 27 s on one H200.", "r²SCAN relaxation of carriers that the clean core traps, in the dipole's cell, with a search for lower electronic states, in our DFT code, 2 runs (576 atoms): 298 to 303 s each on 16 vCPUs (AMD EPYC).", "HSE06 single point of carriers that the clean core traps, in the dipole's cell, with a search for lower electronic states, in our DFT code (576 atoms): 28 s on one H200.", "dielectric-dependent r²SCAN hybrid single point of the defect in the dipole's cell, with a search for lower electronic states, in our DFT code (577 atoms): 39 s on one H100.", "dielectric-dependent r²SCAN hybrid single point of the host alone in the dipole's cell, with a search for lower electronic states, in our DFT code (576 atoms): 38 s on one H200.", "r²SCAN relaxation of the host alone in the perfect supercell, with a search for lower electronic states, in our DFT code (576 atoms): 245 s on 16 vCPUs (AMD EPYC).", "r²SCAN relaxation of the defect in the perfect supercell, with a search for lower electronic states, in our DFT code, 4 runs (577 atoms): 17 to 24 s each on one H100.", "HSE06 single point of the defect in the perfect supercell, with a search for lower electronic states, in our DFT code (577 atoms): 29 s on one H100.", "HSE06 single point of the host alone in the perfect supercell, with a search for lower electronic states, in our DFT code (576 atoms): 29 s on one H200.", "dielectric-dependent r²SCAN hybrid single point of the defect in the perfect supercell, with a search for lower electronic states, in our DFT code (577 atoms): 39 s on one H100.", "dielectric-dependent r²SCAN hybrid single point of the host alone in the perfect supercell, with a search for lower electronic states, in our DFT code (576 atoms): 36 s on one H200."]}